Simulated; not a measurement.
{"formula": "Sr3Ga3Si2", "space_group": "Cmcm", "property": "orbital make-up of the electronic states", "method": {"name": "r²SCAN, with Löwdin's projections of the states", "program": "our DFT code", "known_error": "In our tests on 61 crystals, our DFT code and VASP agreed within 0.05 eV on a centre and 1 point on a share nine times in ten, but another choice of orbitals often changes a share by 10 to 60% of itself, and typically moves a centre by 0.1 eV, or by 0.3 for an early metal's d and 0.7 for a metal's p."}, "notes": ["Our DFT code projects the states on free atoms' orbitals, made orthogonal by Löwdin's method, and our own script averages over energy, so counts and shares are approximate.", "A shell's centre is the mean energy of the middle 80% of its filled states, over all its element's atoms, and its marks are the means around their 10% and 90% points. Its count includes its share of the bonds, so a formally empty shell has one too.", "Energies are from the Fermi level, and states are counted down to −17 eV. A shell may have gaps between its marks, so its centre is a mean and needn't be a level. Weight in a distant band can pull a mark far out, and the centre too.", "Densities of states are of both spins, and are converged to about 5%, except beside narrow peaks and in dips. Those at the Fermi level are averaged over about 0.1 eV, so beside a steep edge they take in its tail.", "The rest of the states lies in shells that aren't named, such as most elements' outer s, or in no orbital, as between the atoms. Most metals' empty p shells aren't projected on, so their neighbours' counts and shares take in part of that weight.", "The empty d shell of Sr is projected on for the shares, and not for the counts.", "The d shell of Sr is wide enough to take in part of the neighbours' states, so its weight at the Fermi level can be too high."], "structure": {"cell": {"a": 4.182, "b": 12.02, "c": 16.292}, "sites": [["Sr", "4c", 0, 0.0356, 0.25], ["Sr", "8f", 0, 0.3397, 0.0927], ["Ga", "4c", 0, 0.7576, 0.25], ["Ga", "8f", 0, 0.0664, 0.0552], ["Si", "8f", 0, 0.3662, 0.6186]], "relaxed_in": "r²SCAN", "starting_structure": "a calculated one from the Alexandria database"}, "values": {"filled_shells": {"Ga 4s": {"electrons_per_atom": 1.2, "centre_eV": -6.86, "lower_mark_eV": -9.6, "upper_mark_eV": -3.0}, "Ga 4p": {"electrons_per_atom": 2.6, "centre_eV": -2.73, "lower_mark_eV": -7.4, "upper_mark_eV": -0.8}, "Si 3p": {"electrons_per_atom": 3.4, "centre_eV": -2.81, "lower_mark_eV": -6.5, "upper_mark_eV": -1.1}}, "states_at_the_fermi_level_per_eV_per_atom": 0.33, "mean_states_per_eV_per_atom_in_ranges_from_the_fermi_level": {"−1.5 to 0 eV": 0.35, "−0.3 to 0 eV": 0.22, "0 to 0.3 eV": 0.44, "0 to 1.5 eV": 0.47}, "shares_at_the_fermi_level_percent": {"Sr 4d": 46, "Ga 4p": 34, "Si 3p": 10, "Ga 4s": 4, "the rest": 6}, "states_at_the_fermi_level_per_eV_per_atom_of_its_element": {"Sr 4d": 0.41, "Ga 4s": 0.032, "Ga 4p": 0.3, "Si 3p": 0.13}}, "ground_state": {"method": "r²SCAN", "program": "our DFT code", "energy_above_hull_meV_per_atom": 54, "magnetic_order": "none"}, "notes_on_the_results": {"notes": ["Within 1.5 eV of the Fermi level the density of states, per eV and atom and averaged over about 0.1 eV, is highest (0.62) at −1.30 eV. Within 1.5 eV of the Fermi level it is lowest (0.20) at −0.20 eV."]}, "run_times": {"this_property": ["Our DFT code, r²SCAN single point with density of states, 2 runs (16 atoms, 243 k-points, 1,156-point k-mesh for the density of states): 93 s to 1.7 min each on 16 vCPUs.", "Of these, the runs added for the analysis of the shells (methods run: r²SCAN) used 27 vCPU-minutes.", "Of these, the runs added for the analysis of the Fermi level (methods run: r²SCAN) used 25 vCPU-minutes.", "A calculation may also rest on runs that weren't added for it."]}}